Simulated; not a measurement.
{"formula": "Sr2ScBi2", "space_group": "Ibam", "property": "altermagnetism and spin splitting", "method": {"name": "r²SCAN+rVV10", "program": "dft", "known_error": "Its classing of a given order agreed with a second analysis for all 137 antiferromagnets in our tests, so it is as sure as the calculated order and structure."}, "notes": ["The values leave out spin–orbit coupling.", "The remaining notes are on the crystal's structure and ground state.", "Without spin–orbit coupling, the gap in r²SCAN+rVV10 of a compound of Pb, Bi or Po can be far wider than the real one, as it is in PbTe and Bi₂Te₃.", "r²SCAN+rVV10 can choose the wrong magnetic order, or give one to a crystal that really has none."], "values": {"is_altermagnet": false, "largest_spin_moment_within_a_sphere_μB": 0.59}, "structure": {"cell": {"a": 7.643, "b": 13.95, "c": 6.801}, "sites": [["Sr", "8j", 0.1767, 0.3546, 0], ["Sc", "4a", 0, 0, 0.25], ["Bi", "8j", 0.2351, 0.1151, 0]], "relaxed_in": "r²SCAN+rVV10", "starting_structure": "a calculated one from the Alexandria database"}, "ground_state": {"method": "r²SCAN+rVV10", "program": "dft", "energy_above_hull_meV_per_atom": 62, "magnetic_order": "antiferromagnetic"}, "notes_on_the_results": {"notes": ["In the calculated order, spins are parallel out to 7.64 Å, and opposed in all of the Sc–Sc pairs at 7.95 Å and in none at 8.37 Å. The real crystal's pattern can be another.", "It isn't an altermagnet, since a translation takes one spin's atoms to the other's, which makes the two spins' bands the same at every k-point. None of the orders that were searched is one."]}}